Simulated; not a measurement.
{"formula": "Ca2MnN3", "space_group": "Cmce", "property": "refractive index and optical absorption", "method": {"name": "r²SCAN by independent particles, moved to HSE06's gap, without excitons, local fields, phonons or spin–orbit coupling", "program": "dft", "known_error": "We have no test on magnets, and in our tests on 54 other crystals with direct gaps over 1.2 eV, it missed the refractive index measured below the gap by 3% on average."}, "notes": ["HSE06 can hold up moments and open a false gap in a compound that is really a metal, as many with one d electron or a mixed valence are.", "The onsets share the error of HSE06's gap. In our tests on 44 magnetic insulators of 3d metals, HSE06 missed the measured gap, mostly an edge of absorption, by 0.7 eV on average, and was usually too wide.", "The remaining notes are on the crystal's structure and ground state.", "r²SCAN can choose the wrong magnetic order, or give one to a crystal that really has none."], "caution": "Some of these results are doubtful; see the notes after them.", "values": {"refractive_index_at_long_wavelengths": 2.77, "electronic_permittivity": 7.67, "refractive_index_at_589_nm": 3.5, "refractive_index_at_589_nm_by_polarisation": {"along a": 3.82, "along b": 3.09, "along c": 3.56}, "birefringence_at_long_wavelengths": 0.056, "birefringence_at_589_nm": 0.732, "abbe_number": null, "onset_of_direct_absorption_at_1_per_μm_eV": 1.8, "onset_above_band_gap_eV": 0.04, "onset_of_direct_absorption_at_10_per_μm_eV": 2.19, "direct_absorption_at_589_nm_per_μm": 8.6, "efficiency_of_an_ideal_solar_cell_0.5_μm_thick_by_direct_absorption_percent": 25.4}, "structure": {"cell": {"a": 5.404, "b": 10.38, "c": 11.543}, "sites": [["Ca", "8f", 0, 0.049, 0.1455], ["Ca", "8f", 0, 0.1388, 0.5764], ["Mn", "8f", 0, 0.2482, 0.3384], ["N", "8e", 0.25, 0.2964, 0.25], ["N", "8f", 0, 0.0833, 0.3643], ["N", "8f", 0, 0.1567, 0.9619]], "relaxed_in": "r²SCAN", "starting_structure": "a calculated one from the Materials Project"}, "ground_state": {"method": "r²SCAN", "program": "dft", "energy_above_hull_meV_per_atom": 0, "magnetic_order": "antiferromagnetic"}, "notes_on_the_results": {"notes": ["Every transition is moved up by 1.23 eV, which makes the least direct gap 1.78 eV, as in HSE06. That is also its band gap, to within 0.02 eV.", "The transition across r²SCAN's least direct gap is weak: its Kane energy 2|p|²/m is 0.09 eV, as a mean over polarisations (0.00 along a, 0.28 along b and 0.00 along c). The first transition at that point whose mean Kane energy is 1 eV or more lies 1.70 eV higher.", "Some polarisation reaches 1 per μm at 1.78 eV, and at 2.06 eV all of them do, a spread of 0.28 eV. By axis, it is first reached at 1.96 eV along a, 1.78 eV along b and 2.06 eV along c.", "Up to 9 eV, the mean ε₂, smoothed by 0.1 eV, has peaks of 6.7 at 2.4 eV, 7.7 at 3.8 eV, 6.5 at 6.2 eV and 7.2 at 7.8 eV.", "Light of 589 nm lies above the direct gap, so the index there is the real part of a complex one, which we haven't tested and which can change fast with the wavelength. The mean index doesn't rise from 656 nm to 486, where it is 3.29 and 2.97, so it has no Abbe number.", "Sunlight (AM1.5G) offers 20.8 mA/cm² above the band gap of 1.76 eV, of which a film 500 nm thick on a mirror, with no reflection at its front, absorbs 18.9. With only the radiative loss of a perfect absorber with that gap, a film's efficiency would be 25.4%. That is as uncertain as the absorption near the edge.", "The shift exceeds the gap that it corrects, so the strength of the absorption near the edge is uncertain. Where that absorption is strong, the index is uncertain too, even at long wavelengths. In a magnet one shift for all transitions is crude, and those within an ion's own shell, which colour many such crystals, are missing.", "The remaining notes are on the crystal's structure and ground state.", "Without a U, the gap in r²SCAN of a compound with moments on an open d shell can be several times too narrow."]}, "run_times": {"this_property": ["HSE06 single point with band energies (48 atoms, 12 k-points, bands at 5 k-points, spin-polarised): 55 s on 32 vCPUs (AMD EPYC).", "r²SCAN single point with independent-particle optics (48 atoms, 72 k-points, 460 bands, k·p interpolation between the k-points, spin-polarised): 5.0 min on 16 vCPUs (AMD EPYC).", "r²SCAN single point with independent-particle optics (48 atoms, 72 k-points, 1 k-point for the optics, 181 empty bands, spin-polarised): 89 s on 16 vCPUs (AMD EPYC).", "Together these used 2.2 vCPU-hours."]}}